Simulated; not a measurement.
{"formula": "Cu2MgIn2S5", "space_group": "Cm", "property": "Pockels effect", "method": {"name": "r²SCAN perturbation theory for χ⁽²⁾, the Raman tensors, the Born charges and the vibrations at Γ, in a clamped cell at 0 K and at low optical frequency", "program": "The DFT code, with our own scripts for combining those by Veithen, Gonze and Ghosez's formula", "known_error": "The error of these figures isn't known, since our tests against measurement counted no such run."}, "notes": ["Copper's filled 3d levels lie too high in r²SCAN, which often makes the gap far too narrow, so the electrons' response may be several times too large.", "The remaining notes are on the crystal's structure and ground state.", "r²SCAN puts Cu's and Ag's filled d levels too high, so such a compound's gap is typically 0.6 to 1.1 eV too narrow, and can close."], "caution": "Some of these results are doubtful; see the notes after them.", "structure": {"cell": {"a": 20.493, "b": 3.955, "c": 5.513, "beta": 105.53}, "sites": [["Cu", "2a", 0, 0, 0], ["Cu", "2a", 0.1956, 0, 0.1993], ["Mg", "2a", 0.4039, 0, 0.4137], ["In", "2a", 0.596, 0, 0.6058], ["In", "2a", 0.7974, 0, 0.8161], ["S", "2a", 0.0983, 0, 0.3319], ["S", "2a", 0.2946, 0, 0.5332], ["S", "2a", 0.4984, 0, 0.7833], ["S", "2a", 0.6975, 0, 0.9841], ["S", "2a", 0.904, 0, 0.1547]], "relaxed_in": "r²SCAN", "starting_structure": "a calculated one, made by putting other elements into a structure from the Materials Project or the Crystallography Open Database and relaxing it with the learned potential PET-OMat"}, "values": {"largest_r_pm_per_V": null, "largest_n3r_pm_per_V": null, "largest_n3r_over_the_permittivity_along_the_field_pm_per_V": null}, "ground_state": {"method": "r²SCAN", "program": "dft", "energy_above_hull_meV_per_atom": 23, "magnetic_order": "none"}, "notes_on_the_results": {"notes": ["This run failed a check, so its figures are only in these notes, as calculated, and aren't given as values. In r²SCAN the least direct gap is only 0.42 eV, under our limit of 0.7 eV, below which a response of third order depends strongly on the gap, and may not be converged.", "The electrons' response keeps r²SCAN's own gap, which is about 0.4 eV on its k-mesh, though a mesh can miss the band edges. The cell is clamped, as above its acoustic resonances, so the part that a piezoelectric strain adds is left out.", "r in pm/V, with its electrons' and its ions' parts in brackets, and x along a, y along b and z normal to both: r₁₁ = −2.88 (−3.77, +0.89), r₅₁ = −2.47 (−1.21, −1.26), r₃₃ = +2.23 (+1.75, +0.49), r₁₃ = −1.78 (−1.11, −0.68), r₄₂ = +1.35 (+0.17, +1.18), r₆₂ = +1.22 (+1.60, −0.38), and the other independent entries are smaller.", "The largest coefficient for any polarisation of the light and direction of the field is 4.21 pm/V, for light polarised at θ = 64° from z and φ = 0° from x, and a field at θ = 84° from z and φ = 0° from x. The clamped permittivity along that field is 10.1.", "Of that coefficient, taken as positive, the electrons give +3.66 pm/V and the ions +0.55. The ions' largest parts come from the vibrations at 246 cm⁻¹ (+1.53 pm/V, with its kinetic energy 79% on S) and 166 cm⁻¹ (+0.61 pm/V, with 44% on S, 29% on Mg, 15% on Cu and 12% on In).", "The electrons' refractive index n at low frequency is 2.685 for light polarised at θ = 51° from z and φ = 0° from x; 2.698 along b; 2.745 at θ = 39° from z and φ = 180° from x (x lies along a, and z is normal to a and b). A field E changes the refractive index n by −n³rE/2.", "The product n³r reaches 81.8 pm/V, for about the same light and field as r.", "The ratio of n³r to the clamped permittivity along the field reaches 8.13 pm/V, for about the same light and field as r."]}, "run_times": {"this_property": ["r²SCAN DFPT Raman tensors and χ⁽²⁾ with their ground state (10 atoms, 48 k-points, 384-point k-mesh for the density and further k-points of its own for the field's response): 11 min on 16 vCPUs (AMD EPYC).", "r²SCAN DFPT Γ-point phonons, permittivity and Born charges with their ground state (10 atoms, 192 k-points, further k-points of its own for the field's response): 2.2 min on 16 vCPUs (AMD EPYC).", "Together these used 3.5 vCPU-hours."]}}